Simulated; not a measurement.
{"material": "amorphous Ti₀.₇Sr₀.₃O₁.₂₄N₀.₃₁ on 4H-SiC", "family": "amorphous insulators on GaN and silicon carbide", "design": {"channel": "4H-SiC", "host": "Ti", "guest": "Sr", "share": 0.3, "nitrogen": 0.2}, "what": "one periodic stack of amorphous Ti₀.₇Sr₀.₃O₁.₂₄N₀.₃₁ and 4H-SiC(0001), with two interfaces", "formula": "Sr12Ti28C120H24N14O59Si120", "method": "Quenched from the melt with the learned potential PET-MAD, and partly relaxed in r²SCAN with the channel's inner planes held. The barriers use this stack's line-up, HSE06 edges for the channel, and dielectric-dependent PBE0 edges for the vibrating glass. The channel is two mirrored halves, whose backs are capped with hydrogen and face each other across a gap.", "check_against_measurements": {"summary": "Barriers for holes were compared with 18 photoemission values from three groups, mostly of simple oxides on GaN. A change of insulator within one group's values was 0.63 eV off, against 1.03 eV for predicting no change, but among the metal oxides alone it was hardly better than predicting no change. Barriers for electrons failed the same check (1.6 eV off, no better than no change), and oxynitrides, the interface's own dipole and the other properties are unchecked.", "properties": {"barrier for holes": {"bar": "missed, with an error in a change of 0.63 eV, where 0.5 was allowed and predicting no change gives 1.03", "least_change_taken_as_resolved": "0.65 eV"}}, "failed": {"barrier for electrons": "an error in a change of 1.63 eV, against a bar of 0.50 and 1.60 for predicting no change"}}, "known_limit": "Against 12 measured cases on GaN and SiC, ten of this method's conduction edges were within about 0.8 eV, as often high as low. MgO's was about 3 eV too low, and that of an oxide of Al and Ti 1.5 eV too high. So a change in the barrier for electrons between insulators was no better than predicting none.", "caveats": ["By our own rule, a cell is partly crystallised if its cations' strongest Bragg peak is over half a perfect crystal's. Glassy ones have 0.15 to 0.4 of it, and some lie between.", "The hybrid's gaps of these glasses can miss those of real films by about 2 eV either way. Silica's is 9.9 eV against a measured 8.9 (Afanas'ev and Stesmans, 2000), and MgO's barriers on GaN are 2.3 eV for holes and 0.1 for electrons, against a measured 1.2 and 2.8 (Supardan and colleagues, 2019)."], "quench_ps": 13.8, "partly_crystallised": false, "strongest_bragg_peak_of_the_cations": 0.183, "barriers_ev": {"electrons": -0.058, "holes": 1.183}, "r2scan_gap_at_one_k_point_ev": 1.943, "largest_force_left_ev_angstrom": 0.245, "structure_from_learned_potential": {"lattice_angstrom": [[9.228, 5.328, 0.0], [-9.228, 5.328, 0.0], [0.0, 0.0, 44.85]], "sites_fractional": [["Si", 0.0004, 0.5035, 0.6115], ["Si", 0.1639, 0.8344, 0.6105], ["Si", 0.9975, 0.0023, 0.6111], ["Si", 0.1672, 0.3402, 0.6113], ["Si", 0.333, 0.6683, 0.6119], ["Si", 0.3361, 0.1685, 0.61], ["Si", 0.5004, 0.5018, 0.6104], ["Si", 0.6632, 0.8316, 0.6122], ["Si", 0.5004, 0.0026, 0.6108], ["Si", 0.6684, 0.3352, 0.6105], ["Si", 0.831, 0.665, 0.6108], ["Si", 0.8344, 0.1732, 0.6122], ["C", 0.1674, 0.6689, 0.5973], ["C", 0.3323, 0.0004, 0.5969], ["C", 0.1673, 0.1699, 0.5977], ["C", 0.3345, 0.5031, 0.597], ["C", 0.499, 0.8344, 0.5977], ["C", 0.5011, 0.3354, 0.5967], ["C", 0.6665, 0.6681, 0.5969], ["C", 0.8304, 0.0019, 0.5986], ["C", 0.6674, 0.1683, 0.5968], ["C", 0.8342, 0.5011, 0.5965], ["C", 0.9972, 0.835, 0.5973], ["C", 0.0003, 0.3368, 0.5972], ["Si", 0.1668, 0.6668, 0.5551], ["Si", 0.3331, 0.9998, 0.5548], ["Si", 0.1667, 0.1673, 0.5552], ["Si", 0.3334, 0.5006, 0.5549], ["Si", 0.4997, 0.8333, 0.5553], ["Si", 0.5002, 0.3338, 0.5547], ["Si", 0.6667, 0.667, 0.5549], ["Si", 0.8324, 0.0003, 0.5555], ["Si", 0.6672, 0.167, 0.5549], ["Si", 0.8336, 0.5, 0.5548], ["Si", 0.9993, 0.8335, 0.555], ["Si", 0.9998, 0.3339, 0.5551], ["C", 0.1667, 0.5, 0.541], ["C", 0.3333, 0.8333, 0.541], ["C", 0.1667, 1.0, 0.541], ["C", 0.3333, 0.3333, 0.541], ["C", 0.5, 0.6667, 0.541], ["C", 0.5, 0.1667, 0.541], ["C", 0.6667, 0.5, 0.541], ["C", 0.8333, 0.8333, 0.541], ["C", 0.6667, 1.0, 0.541], ["C", 0.8333, 0.3333, 0.541], ["C", 0.0, 0.6667, 0.541], ["C", 0.0, 0.1667, 0.541], ["Si", 0.1667, 0.5, 0.4987], ["Si", 0.3333, 0.8333, 0.4987], ["Si", 0.1667, 1.0, 0.4987], ["Si", 0.3333, 0.3333, 0.4987], ["Si", 0.5, 0.6667, 0.4987], ["Si", 0.5, 0.1667, 0.4987], ["Si", 0.6667, 0.5, 0.4987], ["Si", 0.8333, 0.8333, 0.4987], ["Si", 0.6667, 1.0, 0.4987], ["Si", 0.8333, 0.3333, 0.4987], ["Si", 0.0, 0.6667, 0.4987], ["Si", 0.0, 0.1667, 0.4987], ["C", 0.1667, 0.6667, 0.4847], ["C", 0.3333, 0.0, 0.4847], ["C", 0.1667, 0.1667, 0.4847], ["C", 0.3333, 0.5, 0.4847], ["C", 0.5, 0.8333, 0.4847], ["C", 0.5, 0.3333, 0.4847], ["C", 0.6667, 0.6667, 0.4847], ["C", 0.8333, 0.0, 0.4847], ["C", 0.6667, 0.1667, 0.4847], ["C", 0.8333, 0.5, 0.4847], ["C", 0.0, 0.8333, 0.4847], ["C", 0.0, 0.3333, 0.4847], ["Si", 0.1667, 0.6667, 0.4426], ["Si", 0.3333, 0.0, 0.4426], ["Si", 0.1667, 0.1667, 0.4426], ["Si", 0.3333, 0.5, 0.4426], ["Si", 0.5, 0.8333, 0.4426], ["Si", 0.5, 0.3333, 0.4426], ["Si", 0.6667, 0.6667, 0.4426], ["Si", 0.8333, 0.0, 0.4426], ["Si", 0.6667, 0.1667, 0.4426], ["Si", 0.8333, 0.5, 0.4426], ["Si", 0.0, 0.8333, 0.4426], ["Si", 0.0, 0.3333, 0.4426], ["C", 1.0, 0.5, 0.4287], ["C", 0.1667, 0.8333, 0.4287], ["C", 0.0, 0.0, 0.4287], ["C", 0.1667, 0.3333, 0.4287], ["C", 0.3333, 0.6667, 0.4287], ["C", 0.3333, 0.1667, 0.4287], ["C", 0.5, 0.5, 0.4287], ["C", 0.6667, 0.8333, 0.4287], ["C", 0.5, 1.0, 0.4287], ["C", 0.6667, 0.3333, 0.4287], ["C", 0.8333, 0.6667, 0.4287], ["C", 0.8333, 0.1667, 0.4287], ["Si", 1.0, 0.5, 0.3865], ["Si", 0.1667, 0.8333, 0.3865], ["Si", 0.0, 0.0, 0.3865], ["Si", 0.1667, 0.3333, 0.3865], ["Si", 0.3333, 0.6667, 0.3865], ["Si", 0.3333, 0.1667, 0.3865], ["Si", 0.5, 0.5, 0.3865], ["Si", 0.6667, 0.8333, 0.3865], ["Si", 0.5, 1.0, 0.3865], ["Si", 0.6667, 0.3333, 0.3865], ["Si", 0.8333, 0.6667, 0.3865], ["Si", 0.8333, 0.1667, 0.3865], ["C", 0.1667, 0.6667, 0.3724], ["C", 0.3333, 0.0, 0.3724], ["C", 0.1667, 0.1667, 0.3724], ["C", 0.3333, 0.5, 0.3724], ["C", 0.5, 0.8333, 0.3724], ["C", 0.5, 0.3333, 0.3724], ["C", 0.6667, 0.6667, 0.3724], ["C", 0.8333, 0.0, 0.3724], ["C", 0.6667, 0.1667, 0.3724], ["C", 0.8333, 0.5, 0.3724], ["C", 0.0, 0.8333, 0.3724], ["C", 0.0, 0.3333, 0.3724], ["H", 0.1667, 0.6667, 0.3485], ["H", 0.3333, 0.0, 0.3485], ["H", 0.1667, 0.1667, 0.3485], ["H", 0.3333, 0.5, 0.3485], ["H", 0.5, 0.8333, 0.3485], ["H", 0.5, 0.3333, 0.3485], ["H", 0.6667, 0.6667, 0.3485], ["H", 0.8333, 0.0, 0.3485], ["H", 0.6667, 0.1667, 0.3485], ["H", 0.8333, 0.5, 0.3485], ["H", 0.0, 0.8333, 0.3485], ["H", 0.0, 0.3333, 0.3485], ["Si", 0.0007, 0.5019, 0.9981], ["Si", 0.1669, 0.8335, 0.0], ["Si", 0.0084, 0.0052, 0.9993], ["Si", 0.1694, 0.3315, 0.9982], ["Si", 0.3297, 0.6707, 0.9999], ["Si", 0.337, 0.1704, 0.0012], ["Si", 0.5031, 0.5023, 0.9995], ["Si", 0.6662, 0.8357, 0.0012], ["Si", 0.4996, 0.0013, 0.002], ["Si", 0.668, 0.3349, 0.0013], ["Si", 0.8332, 0.6646, 0.9999], ["Si", 0.8356, 0.1662, 0.0001], ["C", 0.1647, 0.6666, 0.0148], ["C", 0.3339, 0.0021, 0.0143], ["C", 0.1712, 0.17, 0.0146], ["C", 0.3346, 0.5019, 0.012], ["C", 0.499, 0.8344, 0.0147], ["C", 0.5023, 0.3368, 0.0147], ["C", 0.6676, 0.6683, 0.0137], ["C", 0.8369, 0.0011, 0.0137], ["C", 0.6692, 0.1681, 0.0143], ["C", 0.8343, 0.5001, 0.0141], ["C", 0.9992, 0.8334, 0.0133], ["C", 0.0026, 0.3337, 0.0123], ["Si", 0.1659, 0.6664, 0.0562], ["Si", 0.3331, 0.0001, 0.0564], ["Si", 0.1673, 0.1674, 0.0563], ["Si", 0.3332, 0.5, 0.0554], ["Si", 0.4994, 0.8333, 0.0566], ["Si", 0.5003, 0.3343, 0.0566], ["Si", 0.6668, 0.6668, 0.0561], ["Si", 0.8343, 0.0004, 0.056], ["Si", 0.6675, 0.1671, 0.0565], ["Si", 0.8341, 0.5004, 0.0561], ["Si", 0.9996, 0.8331, 0.0558], ["Si", 0.0008, 0.3336, 0.0554], ["C", 0.1667, 0.5, 0.0701], ["C", 0.3333, 0.8333, 0.0701], ["C", 0.1667, 1.0, 0.0701], ["C", 0.3333, 0.3333, 0.0701], ["C", 0.5, 0.6667, 0.0701], ["C", 0.5, 0.1667, 0.0701], ["C", 0.6667, 0.5, 0.0701], ["C", 0.8333, 0.8333, 0.0701], ["C", 0.6667, 1.0, 0.0701], ["C", 0.8333, 0.3333, 0.0701], ["C", 0.0, 0.6667, 0.0701], ["C", 0.0, 0.1667, 0.0701], ["Si", 0.1667, 0.5, 0.1123], ["Si", 0.3333, 0.8333, 0.1123], ["Si", 0.1667, 1.0, 0.1123], ["Si", 0.3333, 0.3333, 0.1123], ["Si", 0.5, 0.6667, 0.1123], ["Si", 0.5, 0.1667, 0.1123], ["Si", 0.6667, 0.5, 0.1123], ["Si", 0.8333, 0.8333, 0.1123], ["Si", 0.6667, 1.0, 0.1123], ["Si", 0.8333, 0.3333, 0.1123], ["Si", 0.0, 0.6667, 0.1123], ["Si", 0.0, 0.1667, 0.1123], ["C", 0.1667, 0.6667, 0.1263], ["C", 0.3333, 0.0, 0.1263], ["C", 0.1667, 0.1667, 0.1263], ["C", 0.3333, 0.5, 0.1263], ["C", 0.5, 0.8333, 0.1263], ["C", 0.5, 0.3333, 0.1263], ["C", 0.6667, 0.6667, 0.1263], ["C", 0.8333, 0.0, 0.1263], ["C", 0.6667, 0.1667, 0.1263], ["C", 0.8333, 0.5, 0.1263], ["C", 0.0, 0.8333, 0.1263], ["C", 0.0, 0.3333, 0.1263], ["Si", 0.1667, 0.6667, 0.1684], ["Si", 0.3333, 0.0, 0.1684], ["Si", 0.1667, 0.1667, 0.1684], ["Si", 0.3333, 0.5, 0.1684], ["Si", 0.5, 0.8333, 0.1684], ["Si", 0.5, 0.3333, 0.1684], ["Si", 0.6667, 0.6667, 0.1684], ["Si", 0.8333, 0.0, 0.1684], ["Si", 0.6667, 0.1667, 0.1684], ["Si", 0.8333, 0.5, 0.1684], ["Si", 0.0, 0.8333, 0.1684], ["Si", 0.0, 0.3333, 0.1684], ["C", 1.0, 0.5, 0.1823], ["C", 0.1667, 0.8333, 0.1823], ["C", 0.0, 0.0, 0.1823], ["C", 0.1667, 0.3333, 0.1823], ["C", 0.3333, 0.6667, 0.1823], ["C", 0.3333, 0.1667, 0.1823], ["C", 0.5, 0.5, 0.1823], ["C", 0.6667, 0.8333, 0.1823], ["C", 0.5, 1.0, 0.1823], ["C", 0.6667, 0.3333, 0.1823], ["C", 0.8333, 0.6667, 0.1823], ["C", 0.8333, 0.1667, 0.1823], ["Si", 1.0, 0.5, 0.2246], ["Si", 0.1667, 0.8333, 0.2246], ["Si", 0.0, 0.0, 0.2246], ["Si", 0.1667, 0.3333, 0.2246], ["Si", 0.3333, 0.6667, 0.2246], ["Si", 0.3333, 0.1667, 0.2246], ["Si", 0.5, 0.5, 0.2246], ["Si", 0.6667, 0.8333, 0.2246], ["Si", 0.5, 1.0, 0.2246], ["Si", 0.6667, 0.3333, 0.2246], ["Si", 0.8333, 0.6667, 0.2246], ["Si", 0.8333, 0.1667, 0.2246], ["C", 0.1667, 0.6667, 0.2386], ["C", 0.3333, 0.0, 0.2386], ["C", 0.1667, 0.1667, 0.2386], ["C", 0.3333, 0.5, 0.2386], ["C", 0.5, 0.8333, 0.2386], ["C", 0.5, 0.3333, 0.2386], ["C", 0.6667, 0.6667, 0.2386], ["C", 0.8333, 0.0, 0.2386], ["C", 0.6667, 0.1667, 0.2386], ["C", 0.8333, 0.5, 0.2386], ["C", 0.0, 0.8333, 0.2386], ["C", 0.0, 0.3333, 0.2386], ["H", 0.1667, 0.6667, 0.2625], ["H", 0.3333, 0.0, 0.2625], ["H", 0.1667, 0.1667, 0.2625], ["H", 0.3333, 0.5, 0.2625], ["H", 0.5, 0.8333, 0.2625], ["H", 0.5, 0.3333, 0.2625], ["H", 0.6667, 0.6667, 0.2625], ["H", 0.8333, 0.0, 0.2625], ["H", 0.6667, 0.1667, 0.2625], ["H", 0.8333, 0.5, 0.2625], ["H", 0.0, 0.8333, 0.2625], ["H", 0.0, 0.3333, 0.2625], ["O", 0.8925, 0.1357, 0.8746], ["Ti", 0.3147, 0.4293, 0.8695], ["Ti", 0.7313, 0.9581, 0.873], ["O", 0.4996, 0.0159, 0.647], ["Ti", 0.5117, 0.1787, 0.9368], ["O", 0.8142, 0.6447, 0.963], ["O", 0.5188, 0.5055, 0.962], ["Ti", 0.9346, 0.2693, 0.838], ["O", 0.65, 0.8166, 0.6486], ["O", 0.5156, 0.8245, 0.6988], ["O", 0.0303, 0.448, 0.816], ["O", 0.1461, 0.1653, 0.7012], ["Sr", 0.0955, 0.6001, 0.8645], ["Ti", 0.1648, 0.4968, 0.6771], ["Ti", 0.7543, 0.6652, 0.8606], ["N", 0.0031, 0.3837, 0.7032], ["O", 0.3189, 0.3654, 0.9092], ["Ti", 0.6143, 0.011, 0.7992], ["O", 0.5828, 0.837, 0.7927], ["N", 0.1691, 0.3442, 0.6499], ["O", 0.7722, 0.7917, 0.7481], ["O", 0.8238, 0.1498, 0.9625], ["Ti", 0.3523, 0.8428, 0.7042], ["Ti", 0.1458, 0.6637, 0.9417], ["O", 0.2204, 0.1702, 0.7582], ["O", 0.144, 0.8773, 0.7853], ["O", 0.5187, 0.3212, 0.6961], ["Sr", 0.5038, 0.696, 0.7471], ["N", 0.6638, 0.3329, 0.6487], ["O", 0.331, 0.5419, 0.6996], ["O", 0.9512, 0.81, 0.6966], ["Sr", 0.5655, 0.1778, 0.8664], ["N", 0.1469, 0.6875, 0.7009], ["O", 0.0892, 0.3444, 0.7663], ["N", 0.0025, 0.5097, 0.6503], ["Ti", 0.5026, 0.6599, 0.6755], ["O", 0.3952, 0.3513, 0.843], ["O", 0.321, 0.6839, 0.9639], ["O", 0.2786, 0.7073, 0.8161], ["O", 0.6781, 0.1857, 0.6958], ["Sr", 0.1464, 0.9458, 0.7301], ["O", 0.0828, 0.1047, 0.9076], ["N", 0.4264, 0.6283, 0.8654], ["O", 0.4347, 0.0097, 0.8003], ["N", 0.6087, 0.969, 0.8457], ["O", 0.5098, 0.5105, 0.6474], ["Ti", 0.2298, 0.9249, 0.8903], ["Sr", 0.4481, 0.6446, 0.9242], ["O", 0.511, 0.0143, 0.9647], ["Ti", 0.524, 0.1641, 0.6729], ["O", 0.3617, 0.8677, 0.7446], ["Sr", 0.8366, 0.5168, 0.8008], ["Ti", 0.0118, 0.5409, 0.7341], ["O", 0.819, 0.3232, 0.854], ["O", 0.1448, 0.8235, 0.6469], ["O", 0.126, 0.3701, 0.8623], ["Ti", 0.1891, 0.5145, 0.791], ["Ti", 0.0313, 0.0562, 0.8638], ["O", 0.3425, 0.0933, 0.9135], ["Ti", 0.8089, 0.6906, 0.7219], ["Sr", 0.273, 0.1262, 0.8088], ["N", 0.8504, 0.8754, 0.8631], ["Ti", 0.0075, 0.6863, 0.6716], ["N", 0.6782, 0.6283, 0.8221], ["Sr", 0.5628, 0.2309, 0.7442], ["Sr", 0.8451, 0.897, 0.7979], ["O", 0.6272, 0.1198, 0.916], ["Ti", 0.6435, 0.4789, 0.6746], ["Ti", 0.8476, 0.3451, 0.6754], ["O", 0.5487, 0.363, 0.7902], ["O", 0.8462, 0.3758, 0.7567], ["Ti", 0.1193, 0.2328, 0.7388], ["N", 0.8258, 0.1504, 0.8042], ["O", 0.9281, 0.0994, 0.7421], ["O", 0.3363, 0.169, 0.6471], ["O", 0.0491, 0.1238, 0.8271], ["N", 0.6269, 0.6243, 0.6995], ["O", 0.0045, 0.0206, 0.6479], ["Ti", 0.1741, 0.1805, 0.6621], ["O", 0.6927, 0.6174, 0.906], ["O", 0.8254, 0.5125, 0.6956], ["Ti", 0.275, 0.8253, 0.7834], ["O", 0.9204, 0.6441, 0.7479], ["O", 0.8391, 0.1918, 0.6489], ["O", 0.0851, 0.7659, 0.9088], ["O", 0.1705, 0.8319, 0.9643], ["Ti", 0.6617, 0.5019, 0.9384], ["Ti", 0.8602, 0.2118, 0.7646], ["N", 0.0025, 0.5059, 0.9603], ["O", 0.8272, 0.6494, 0.6471], ["O", 0.672, 0.8978, 0.9116], ["O", 0.89, 0.6254, 0.8536], ["O", 0.1748, 0.0045, 0.8596], ["N", 0.1607, 0.6228, 0.7631], ["O", 0.3686, 0.0201, 0.6992], ["O", 0.6649, 0.084, 0.7584], ["O", 0.3337, 0.6575, 0.6486], ["O", 0.1753, 0.3151, 0.9612], ["Sr", 0.0021, 0.322, 0.9215], ["O", 0.184, 0.5698, 0.912], ["Ti", 0.225, 0.2041, 0.9344], ["Ti", 0.5011, 0.4785, 0.8109], ["Ti", 0.4257, 0.7893, 0.847], ["O", 0.6545, 0.8448, 0.9649], ["O", 0.3525, 0.1834, 0.9643], ["O", 0.3706, 0.5177, 0.7896], ["Ti", 0.6631, 0.0064, 0.9433], ["Sr", 0.7908, 0.0032, 0.6885], ["N", 0.3385, 0.8605, 0.8727], ["Sr", 0.9082, 0.8475, 0.9272], ["O", 0.5843, 0.3383, 0.9131], ["O", 0.6552, 0.334, 0.9645], ["O", 0.0337, 0.0241, 0.9638]]}, "structure_after_r2scan": {"lattice_angstrom": [[9.228, 5.328, 0.0], [-9.228, 5.328, 0.0], [0.0, 0.0, 44.85]], "sites_fractional": [["Si", 0.9994, 0.5017, 0.6113], ["Si", 0.1638, 0.8327, 0.6103], ["Si", 0.9975, 0.0006, 0.6111], ["Si", 0.1666, 0.3371, 0.6111], ["Si", 0.3326, 0.6663, 0.6115], ["Si", 0.3346, 0.1665, 0.61], ["Si", 0.4999, 0.5002, 0.61], ["Si", 0.6629, 0.8304, 0.6119], ["Si", 0.5002, 0.0007, 0.6104], ["Si", 0.6669, 0.333, 0.6102], ["Si", 0.8314, 0.6638, 0.6107], ["Si", 0.8337, 0.1713, 0.6119], ["C", 0.1669, 0.6674, 0.5972], ["C", 0.3319, 0.999, 0.5969], ["C", 0.1664, 0.1676, 0.5974], ["C", 0.3338, 0.5011, 0.5969], ["C", 0.4987, 0.8329, 0.5974], ["C", 0.4996, 0.3335, 0.5967], ["C", 0.6665, 0.6668, 0.5969], ["C", 0.8305, 0.0006, 0.5985], ["C", 0.667, 0.1667, 0.5965], ["C", 0.8332, 0.4996, 0.5964], ["C", 0.9974, 0.834, 0.5972], ["C", 0.0, 0.3352, 0.5971], ["Si", 0.1667, 0.6665, 0.5551], ["Si", 0.3329, 0.9995, 0.5548], ["Si", 0.1666, 0.167, 0.555], ["Si", 0.3333, 0.5002, 0.5549], ["Si", 0.4996, 0.833, 0.5552], ["Si", 0.5, 0.3334, 0.5547], ["Si", 0.6667, 0.6668, 0.5549], ["Si", 0.8324, 1.0, 0.5555], ["Si", 0.6671, 0.1667, 0.5549], ["Si", 0.8334, 0.4996, 0.5548], ["Si", 0.9992, 0.8334, 0.555], ["Si", 0.9998, 0.3338, 0.5551], ["C", 0.1667, 0.5, 0.541], ["C", 0.3333, 0.8333, 0.541], ["C", 0.1667, 1.0, 0.541], ["C", 0.3333, 0.3333, 0.541], ["C", 0.5, 0.6667, 0.541], ["C", 0.5, 0.1667, 0.541], ["C", 0.6667, 0.5, 0.541], ["C", 0.8333, 0.8333, 0.541], ["C", 0.6667, 1.0, 0.541], ["C", 0.8333, 0.3333, 0.541], ["C", 0.0, 0.6667, 0.541], ["C", 0.0, 0.1667, 0.541], ["Si", 0.1667, 0.5, 0.4987], ["Si", 0.3333, 0.8333, 0.4987], ["Si", 0.1667, 1.0, 0.4987], ["Si", 0.3333, 0.3333, 0.4987], ["Si", 0.5, 0.6667, 0.4987], ["Si", 0.5, 0.1667, 0.4987], ["Si", 0.6667, 0.5, 0.4987], ["Si", 0.8333, 0.8333, 0.4987], ["Si", 0.6667, 1.0, 0.4987], ["Si", 0.8333, 0.3333, 0.4987], ["Si", 0.0, 0.6667, 0.4987], ["Si", 0.0, 0.1667, 0.4987], ["C", 0.1667, 0.6667, 0.4847], ["C", 0.3333, 0.0, 0.4847], ["C", 0.1667, 0.1667, 0.4847], ["C", 0.3333, 0.5, 0.4847], ["C", 0.5, 0.8333, 0.4847], ["C", 0.5, 0.3333, 0.4847], ["C", 0.6667, 0.6667, 0.4847], ["C", 0.8333, 0.0, 0.4847], ["C", 0.6667, 0.1667, 0.4847], ["C", 0.8333, 0.5, 0.4847], ["C", 0.0, 0.8333, 0.4847], ["C", 0.0, 0.3333, 0.4847], ["Si", 0.1667, 0.6667, 0.4426], ["Si", 0.3333, 0.0, 0.4426], ["Si", 0.1667, 0.1667, 0.4426], ["Si", 0.3333, 0.5, 0.4426], ["Si", 0.5, 0.8333, 0.4426], ["Si", 0.5, 0.3333, 0.4426], ["Si", 0.6667, 0.6667, 0.4426], ["Si", 0.8333, 0.0, 0.4426], ["Si", 0.6667, 0.1667, 0.4426], ["Si", 0.8333, 0.5, 0.4426], ["Si", 0.0, 0.8333, 0.4426], ["Si", 0.0, 0.3333, 0.4426], ["C", 1.0, 0.5, 0.4287], ["C", 0.1667, 0.8333, 0.4287], ["C", 0.0, 0.0, 0.4287], ["C", 0.1667, 0.3333, 0.4287], ["C", 0.3333, 0.6667, 0.4287], ["C", 0.3333, 0.1667, 0.4287], ["C", 0.5, 0.5, 0.4287], ["C", 0.6667, 0.8333, 0.4287], ["C", 0.5, 1.0, 0.4287], ["C", 0.6667, 0.3333, 0.4287], ["C", 0.8333, 0.6667, 0.4287], ["C", 0.8333, 0.1667, 0.4287], ["Si", 1.0, 0.5, 0.3865], ["Si", 0.1667, 0.8333, 0.3865], ["Si", 0.0, 0.0, 0.3865], ["Si", 0.1667, 0.3333, 0.3865], ["Si", 0.3333, 0.6667, 0.3865], ["Si", 0.3333, 0.1667, 0.3865], ["Si", 0.5, 0.5, 0.3865], ["Si", 0.6667, 0.8333, 0.3865], ["Si", 0.5, 1.0, 0.3865], ["Si", 0.6667, 0.3333, 0.3865], ["Si", 0.8333, 0.6667, 0.3865], ["Si", 0.8333, 0.1667, 0.3865], ["C", 0.1667, 0.6667, 0.3724], ["C", 0.3333, 0.0, 0.3724], ["C", 0.1667, 0.1667, 0.3724], ["C", 0.3333, 0.5, 0.3724], ["C", 0.5, 0.8333, 0.3724], ["C", 0.5, 0.3333, 0.3724], ["C", 0.6667, 0.6667, 0.3724], ["C", 0.8333, 0.0, 0.3724], ["C", 0.6667, 0.1667, 0.3724], ["C", 0.8333, 0.5, 0.3724], ["C", 0.0, 0.8333, 0.3724], ["C", 0.0, 0.3333, 0.3724], ["H", 0.1667, 0.6667, 0.3485], ["H", 0.3333, 0.0, 0.3485], ["H", 0.1667, 0.1667, 0.3485], ["H", 0.3333, 0.5, 0.3485], ["H", 0.5, 0.8333, 0.3485], ["H", 0.5, 0.3333, 0.3485], ["H", 0.6667, 0.6667, 0.3485], ["H", 0.8333, 0.0, 0.3485], ["H", 0.6667, 0.1667, 0.3485], ["H", 0.8333, 0.5, 0.3485], ["H", 0.0, 0.8333, 0.3485], ["H", 0.0, 0.3333, 0.3485], ["Si", 0.9982, 0.4986, 0.9983], ["Si", 0.1636, 0.8297, 0.9992], ["Si", 0.007, 0.0041, 0.9998], ["Si", 0.1667, 0.331, 0.999], ["Si", 0.3298, 0.6688, 0.9999], ["Si", 0.3363, 0.1671, 0.0004], ["Si", 0.5027, 0.5001, 0.9997], ["Si", 0.6666, 0.8326, 0.0015], ["Si", 0.4997, 0.9986, 0.0015], ["Si", 0.6675, 0.3329, 0.0015], ["Si", 0.8314, 0.662, 0.0007], ["Si", 0.8339, 0.1622, 0.0004], ["C", 0.1641, 0.6649, 0.0145], ["C", 0.3325, 0.9987, 0.0134], ["C", 0.1715, 0.1693, 0.0145], ["C", 0.334, 0.5005, 0.0121], ["C", 0.499, 0.8324, 0.0146], ["C", 0.5008, 0.3337, 0.0144], ["C", 0.6664, 0.6657, 0.0142], ["C", 0.836, 0.9986, 0.0142], ["C", 0.668, 0.1657, 0.0142], ["C", 0.8334, 0.498, 0.0145], ["C", 0.9984, 0.8321, 0.0133], ["C", 0.0001, 0.3312, 0.0127], ["Si", 0.1657, 0.6661, 0.056], ["Si", 0.3328, 0.9994, 0.056], ["Si", 0.1676, 0.1673, 0.0562], ["Si", 0.3333, 0.4998, 0.0554], ["Si", 0.4992, 0.833, 0.0564], ["Si", 0.4998, 0.3336, 0.0563], ["Si", 0.6665, 0.6663, 0.0563], ["Si", 0.8342, 0.9997, 0.0562], ["Si", 0.6672, 0.1666, 0.0564], ["Si", 0.8339, 0.4998, 0.0563], ["Si", 0.9994, 0.8328, 0.0557], ["Si", 0.0001, 0.333, 0.0555], ["C", 0.1667, 0.5, 0.0701], ["C", 0.3333, 0.8333, 0.0701], ["C", 0.1667, 1.0, 0.0701], ["C", 0.3333, 0.3333, 0.0701], ["C", 0.5, 0.6667, 0.0701], ["C", 0.5, 0.1667, 0.0701], ["C", 0.6667, 0.5, 0.0701], ["C", 0.8333, 0.8333, 0.0701], ["C", 0.6667, 1.0, 0.0701], ["C", 0.8333, 0.3333, 0.0701], ["C", 0.0, 0.6667, 0.0701], ["C", 0.0, 0.1667, 0.0701], ["Si", 0.1667, 0.5, 0.1123], ["Si", 0.3333, 0.8333, 0.1123], ["Si", 0.1667, 1.0, 0.1123], ["Si", 0.3333, 0.3333, 0.1123], ["Si", 0.5, 0.6667, 0.1123], ["Si", 0.5, 0.1667, 0.1123], ["Si", 0.6667, 0.5, 0.1123], ["Si", 0.8333, 0.8333, 0.1123], ["Si", 0.6667, 1.0, 0.1123], ["Si", 0.8333, 0.3333, 0.1123], ["Si", 0.0, 0.6667, 0.1123], ["Si", 0.0, 0.1667, 0.1123], ["C", 0.1667, 0.6667, 0.1263], ["C", 0.3333, 0.0, 0.1263], ["C", 0.1667, 0.1667, 0.1263], ["C", 0.3333, 0.5, 0.1263], ["C", 0.5, 0.8333, 0.1263], ["C", 0.5, 0.3333, 0.1263], ["C", 0.6667, 0.6667, 0.1263], ["C", 0.8333, 0.0, 0.1263], ["C", 0.6667, 0.1667, 0.1263], ["C", 0.8333, 0.5, 0.1263], ["C", 0.0, 0.8333, 0.1263], ["C", 0.0, 0.3333, 0.1263], ["Si", 0.1667, 0.6667, 0.1684], ["Si", 0.3333, 0.0, 0.1684], ["Si", 0.1667, 0.1667, 0.1684], ["Si", 0.3333, 0.5, 0.1684], ["Si", 0.5, 0.8333, 0.1684], ["Si", 0.5, 0.3333, 0.1684], ["Si", 0.6667, 0.6667, 0.1684], ["Si", 0.8333, 0.0, 0.1684], ["Si", 0.6667, 0.1667, 0.1684], ["Si", 0.8333, 0.5, 0.1684], ["Si", 0.0, 0.8333, 0.1684], ["Si", 0.0, 0.3333, 0.1684], ["C", 1.0, 0.5, 0.1823], ["C", 0.1667, 0.8333, 0.1823], ["C", 0.0, 0.0, 0.1823], ["C", 0.1667, 0.3333, 0.1823], ["C", 0.3333, 0.6667, 0.1823], ["C", 0.3333, 0.1667, 0.1823], ["C", 0.5, 0.5, 0.1823], ["C", 0.6667, 0.8333, 0.1823], ["C", 0.5, 1.0, 0.1823], ["C", 0.6667, 0.3333, 0.1823], ["C", 0.8333, 0.6667, 0.1823], ["C", 0.8333, 0.1667, 0.1823], ["Si", 1.0, 0.5, 0.2246], ["Si", 0.1667, 0.8333, 0.2246], ["Si", 0.0, 0.0, 0.2246], ["Si", 0.1667, 0.3333, 0.2246], ["Si", 0.3333, 0.6667, 0.2246], ["Si", 0.3333, 0.1667, 0.2246], ["Si", 0.5, 0.5, 0.2246], ["Si", 0.6667, 0.8333, 0.2246], ["Si", 0.5, 1.0, 0.2246], ["Si", 0.6667, 0.3333, 0.2246], ["Si", 0.8333, 0.6667, 0.2246], ["Si", 0.8333, 0.1667, 0.2246], ["C", 0.1667, 0.6667, 0.2386], ["C", 0.3333, 0.0, 0.2386], ["C", 0.1667, 0.1667, 0.2386], ["C", 0.3333, 0.5, 0.2386], ["C", 0.5, 0.8333, 0.2386], ["C", 0.5, 0.3333, 0.2386], ["C", 0.6667, 0.6667, 0.2386], ["C", 0.8333, 0.0, 0.2386], ["C", 0.6667, 0.1667, 0.2386], ["C", 0.8333, 0.5, 0.2386], ["C", 0.0, 0.8333, 0.2386], ["C", 0.0, 0.3333, 0.2386], ["H", 0.1667, 0.6667, 0.2625], ["H", 0.3333, 0.0, 0.2625], ["H", 0.1667, 0.1667, 0.2625], ["H", 0.3333, 0.5, 0.2625], ["H", 0.5, 0.8333, 0.2625], ["H", 0.5, 0.3333, 0.2625], ["H", 0.6667, 0.6667, 0.2625], ["H", 0.8333, 0.0, 0.2625], ["H", 0.6667, 0.1667, 0.2625], ["H", 0.8333, 0.5, 0.2625], ["H", 0.0, 0.8333, 0.2625], ["H", 0.0, 0.3333, 0.2625], ["O", 0.8836, 0.1086, 0.876], ["Ti", 0.3247, 0.3927, 0.871], ["Ti", 0.733, 0.9274, 0.8743], ["O", 0.5012, 0.0122, 0.6466], ["Ti", 0.5228, 0.1753, 0.9355], ["O", 0.8121, 0.6397, 0.9641], ["O", 0.5189, 0.5014, 0.9623], ["Ti", 0.9423, 0.2499, 0.8388], ["O", 0.6493, 0.8155, 0.6483], ["O", 0.5178, 0.8187, 0.7001], ["O", 0.0495, 0.4248, 0.8172], ["O", 0.1375, 0.1572, 0.7024], ["Sr", 0.1064, 0.5766, 0.8641], ["Ti", 0.1682, 0.4931, 0.6761], ["Ti", 0.781, 0.6528, 0.8627], ["N", 0.0032, 0.3789, 0.7019], ["O", 0.3262, 0.3504, 0.9119], ["Ti", 0.6137, 0.9957, 0.7973], ["O", 0.5759, 0.8233, 0.7865], ["N", 0.1686, 0.3384, 0.6498], ["O", 0.7576, 0.7176, 0.7549], ["O", 0.8219, 0.1394, 0.9633], ["Ti", 0.3549, 0.8369, 0.7051], ["Ti", 0.1462, 0.65, 0.9416], ["O", 0.2333, 0.1391, 0.7592], ["O", 0.1439, 0.8393, 0.7889], ["O", 0.514, 0.3133, 0.6961], ["Sr", 0.5007, 0.6549, 0.7454], ["N", 0.661, 0.3286, 0.6484], ["O", 0.334, 0.5358, 0.6981], ["O", 0.9503, 0.7979, 0.6983], ["Sr", 0.5867, 0.1553, 0.8659], ["N", 0.1534, 0.6803, 0.7001], ["O", 0.1022, 0.326, 0.7656], ["N", 1.0, 0.506, 0.6502], ["Ti", 0.5056, 0.657, 0.6747], ["O", 0.4131, 0.323, 0.844], ["O", 0.3206, 0.6807, 0.9637], ["O", 0.2893, 0.6815, 0.8159], ["O", 0.6759, 0.1794, 0.6957], ["Sr", 0.1381, 0.907, 0.7336], ["O", 0.089, 0.0921, 0.9091], ["N", 0.409, 0.5912, 0.8663], ["O", 0.4392, 0.9936, 0.8026], ["N", 0.6229, 0.9292, 0.843], ["O", 0.5087, 0.5064, 0.6471], ["Ti", 0.2425, 0.9081, 0.888], ["Sr", 0.4363, 0.6227, 0.9245], ["O", 0.5129, 0.0079, 0.9641], ["Ti", 0.523, 0.1575, 0.6728], ["O", 0.3578, 0.8785, 0.7454], ["Sr", 0.8551, 0.5249, 0.7977], ["Ti", 0.0363, 0.5307, 0.7342], ["O", 0.851, 0.3196, 0.8602], ["O", 0.1438, 0.82, 0.6468], ["O", 0.1341, 0.3075, 0.862], ["Ti", 0.2073, 0.494, 0.7914], ["Ti", 0.038, 0.0518, 0.865], ["O", 0.3736, 0.0653, 0.9105], ["Ti", 0.8097, 0.6615, 0.7217], ["Sr", 0.2676, 0.0949, 0.8108], ["N", 0.8665, 0.8594, 0.8665], ["Ti", 0.008, 0.6825, 0.6708], ["N", 0.6825, 0.6115, 0.8264], ["Sr", 0.539, 0.1998, 0.7441], ["Sr", 0.8254, 0.8691, 0.8002], ["O", 0.658, 0.133, 0.9172], ["Ti", 0.6384, 0.4693, 0.6741], ["Ti", 0.8478, 0.3405, 0.6753], ["O", 0.5732, 0.3542, 0.7901], ["O", 0.8741, 0.3734, 0.7579], ["Ti", 0.1189, 0.1948, 0.7423], ["N", 0.8202, 0.1437, 0.8058], ["O", 0.9276, 0.0666, 0.7476], ["O", 0.3331, 0.1655, 0.6472], ["O", 0.0346, 0.0877, 0.826], ["N", 0.6343, 0.6254, 0.6982], ["O", 0.0058, 0.0182, 0.648], ["Ti", 0.173, 0.1762, 0.6632], ["O", 0.7139, 0.6118, 0.9065], ["O", 0.8168, 0.5034, 0.6955], ["Ti", 0.2858, 0.8047, 0.7842], ["O", 0.9515, 0.638, 0.7456], ["O", 0.8384, 0.1888, 0.6486], ["O", 0.099, 0.7501, 0.9072], ["O", 0.1556, 0.8206, 0.9632], ["Ti", 0.6642, 0.4958, 0.9395], ["Ti", 0.8665, 0.2012, 0.7662], ["N", 0.9971, 0.4991, 0.9604], ["O", 0.8317, 0.6492, 0.6471], ["O", 0.6371, 0.8759, 0.9104], ["O", 0.9176, 0.6218, 0.8508], ["O", 0.1799, 0.9969, 0.8609], ["N", 0.1957, 0.6083, 0.762], ["O", 0.3656, 0.0102, 0.6981], ["O", 0.673, 0.082, 0.7583], ["O", 0.3325, 0.6534, 0.6481], ["O", 0.167, 0.3184, 0.9618], ["Sr", 0.9689, 0.3047, 0.9214], ["O", 0.1742, 0.5439, 0.913], ["Ti", 0.2112, 0.1989, 0.9385], ["Ti", 0.515, 0.4546, 0.8126], ["Ti", 0.4322, 0.7595, 0.8465], ["O", 0.6584, 0.8387, 0.965], ["O", 0.3486, 0.1743, 0.9629], ["O", 0.3828, 0.4897, 0.7909], ["Ti", 0.6607, 0.9933, 0.9434], ["Sr", 0.7889, 0.9972, 0.6874], ["N", 0.3481, 0.8418, 0.8697], ["Sr", 0.9431, 0.835, 0.9292], ["O", 0.5878, 0.3353, 0.9127], ["O", 0.6572, 0.3317, 0.9647], ["O", 0.0358, 0.0274, 0.9642]]}, "definitions": "The barrier for holes is the channel's valence edge less the insulator's, and that for electrons is the insulator's conduction edge less the channel's. By our own rule, the glass's valence edge passes over one filled level for every 20 anions, which in oxides usually puts it 0.2 to 0.7 eV under the highest, and with nitrogen can put it further. Its conduction edge passes over up to as many empty levels that are spread over fewer than ten atoms.", "run_times": ["r²SCAN and HSE06 on the channel's crystal (8 atoms): 8 s on 16 vCPUs (Intel Xeon).", "melt, quench and vibrations of the glass with PET-MAD, 6 runs (102 atoms): 1,636 to 1,842 s each on 4 vCPUs (AMD EPYC).", "r²SCAN relaxation of the glass in the DFT code, 6 runs (102 atoms): 152 to 692 s each on 16 vCPUs (AMD EPYC, Intel Xeon).", "levels of the glass in the DFT code, once with HSE06 and twice with dielectric-dependent PBE0, 6 runs (102 atoms): 375 to 669 s each on 16 vCPUs (Intel Xeon).", "melt and quench of the insulator on the channel with PET-MAD, 10 runs (281 atoms): 1,233 to 2,043 s each on 16 vCPUs (AMD EPYC).", "r²SCAN relaxation of the stack in the DFT code, 10 runs (377 atoms): 285 to 644 s each on 16 vCPUs (AMD EPYC, Intel Xeon)."]}